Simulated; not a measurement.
{"formula": "Zn2TiO4", "space_group": "P4_322", "property": "core-level shift in X-ray photoemission", "of": {"line": "Ti 2p", "reference": "titanium, in space group 194"}, "method": {"name": "r²SCAN without spin–orbit coupling, with a core electron taken out of one atom in a supercell of 56 atoms, and the valence electrons relaxed (ΔSCF). Our own script subtracts the reference crystal's result", "program": "VASP 6.6.1, with our DFT code and pydefect 0.10.1 for a charged supercell's images", "known_error": "In our tests on 16 lines of oxides with a gap, 11 shifts were 0.4 to 1.5 eV above the measured ones, by 1.1 on average, and the others, which were Ti's and those of the narrow-gap Bi₂O₂Se, were up to 0.8 below them."}, "notes": ["The hole leaves the supercell charged. The screening part includes a correction of +0.50 eV for its periodic images, with the electrons' permittivity of 4.8 to 4.9 that our DFT code gives in r²SCAN.", "Counted from the valence band's top, as the known error's measurements of such crystals are too, a shift tells as much of that top as of the atom's charge. Counted from the Fermi level, as most spectra are, the line would lie higher by up to that top's real distance from the conduction band. The top is r²SCAN's, whose error differs between kinds of state, so a small shift between two crystals with unlike tops may be the functional's.", "A positive shift is a higher binding energy than the reference's. The initial-state part is from the level's depth in the ground state, and the screening part is positive where the hole is screened less well than in the reference. Satellites, vibrations and surfaces are left out.", "The level's depth is from the crystal's own cell, and the screening part from two runs of the supercell with the same settings, with the hole and without. There the hole's atom is a species of its own, and the others may have softer PAW files.", "The reference was calculated at its measured structure.", "The remaining notes are on the crystal's structure and ground state.", "The gap in r²SCAN is typically 20 to 30% too narrow, by our tests."], "values": {"binding_energy_from_the_valence_band_top_eV": 455.59, "binding_energy_shift_eV": 1.79, "initial_state_part_eV": 0.04, "screening_part_eV": 1.75, "counted_from": "the valence band's top", "reference_counted_from": "the Fermi level"}, "structure": {"cell": {"a": 6, "c": 8.38}, "sites": [["Zn", "4a", 0, 0.2432, 0], ["Zn", "4c", 0.2533, 0.2533, 0.625], ["Ti", "4b", 0.5, 0.2377, 0], ["O", "8d", 0.0244, 0.2647, 0.2502], ["O", "8d", 0.2651, 0.4845, 0.0168]], "relaxed_in": "r²SCAN", "starting_structure": "a measured one from the Crystallography Open Database"}, "ground_state": {"method": "r²SCAN", "program": "our DFT code", "energy_above_hull_meV_per_atom": 12, "magnetic_order": "none"}, "run_times": {"this_property": ["Our DFT code, r²SCAN DFPT permittivity and Born charges with their ground state (28 atoms, 64 k-points, 64-point k-mesh for the field's response in a reduced basis): 2.9 min on 16 vCPUs (AMD EPYC).", "pydefect, image-charge correction: 2 s on 4 vCPUs (Intel Xeon).", "Its runs, timed or not, include those on its reference."]}}